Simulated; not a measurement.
{"formula": "BaVSe2S", "space_group": "Amm2", "property": "core-level shift in X-ray photoemission", "of": {"line": "Ba 3d", "reference": "barium, in space group 229"}, "method": {"name": "r²SCAN without spin–orbit coupling, with a core electron lifted to the Fermi level on one atom in a supercell of 60 atoms, and the valence electrons relaxed (ΔSCF). Our own script subtracts the reference crystal's result", "program": "VASP 6.6.1", "known_error": "Our only tests on magnets were ten lines of Fe, Co, Ni, NiO, Co₃Sn₂S₂, CuBi₂O₄ and VN (to which r²SCAN gives moments), of which divalent Cu's lay 1.5 eV below the measured one, and the others from 0.7 below to 0.4 above, while in ionic oxides without moments most lines were about 1 eV too high."}, "notes": ["The sites of Ba are numbered as the structure lists them, and a value without a site is the mean over its atoms.", "A positive shift is a higher binding energy than the reference's. The initial-state part is from the level's depth in the ground state, and the screening part is positive where the hole is screened less well than in the reference. Satellites, vibrations and surfaces are left out.", "The level's depth is from the crystal's own cell, and the screening part from two runs of the supercell with the same settings, with the hole and without. There the hole's atom is a species of its own, and the others may have softer PAW files.", "The reference was calculated at its measured structure.", "The remaining notes are on the crystal's structure and ground state.", "Without a U, r²SCAN can turn an insulating sulfide or selenide with moments into a metal, as r²SCAN did GaV₄S₈ in our tests, though most such metals had no gap in HSE06 either.", "r²SCAN can give a metal moments that are too large, or that the real one lacks, and can choose the wrong order."], "values": {"binding_energy_from_the_fermi_level_eV": 780.2, "binding_energy_shift_eV": -0.3, "initial_state_part_eV": -1.37, "screening_part_eV": 1.08, "binding_energy_from_the_fermi_level_by_site_eV": {"Ba1": 780.19, "Ba2": 780.21}, "binding_energy_shift_by_site_eV": {"Ba1": -0.31, "Ba2": -0.29}, "initial_state_part_by_site_eV": {"Ba1": -1.37, "Ba2": -1.38}, "screening_part_by_site_eV": {"Ba1": 1.06, "Ba2": 1.09}, "counted_from": "the Fermi level", "reference_counted_from": "the Fermi level"}, "structure": {"cell": {"a": 5.948, "b": 6.874, "c": 11.991}, "sites": [["Ba", "2a", 0, 0, 0], ["Ba", "2b", 0.5, 0, 0.3332], ["V", "4c", 0.2549, 0, 0.6618], ["Se", "2a", 0, 0, 0.4971], ["Se", "2b", 0.5, 0, 0.8396], ["Se", "4d", 0, 0.2478, 0.2485], ["S", "4e", 0.5, 0.2385, 0.5915]], "relaxed_in": "r²SCAN", "starting_structure": "a calculated one from the Alexandria database"}, "ground_state": {"method": "r²SCAN", "program": "our DFT code", "energy_above_hull_meV_per_atom": 45, "magnetic_order": "ferromagnetic"}, "notes_on_the_results": {"notes": ["The spins were started in the crystal's ferromagnetic order. The reference, barium, is calculated with no moments allowed, so any shift includes what the moments themselves do."]}, "run_times": {"this_property": ["VASP, r²SCAN ground state with its core levels, 2 runs: 29 s (1 atom, 15×15×15 k-mesh) and 5.4 min (10 atoms, 360 k-points, spin-polarised) on 16 vCPUs.", "VASP, r²SCAN ΔSCF core-level binding energy from a ground state and a core-hole run, 3 runs: from 5.8 min (27 atoms, 3×3×3 k-mesh) to 32 min (60 atoms, 16 k-points, spin-polarised) on 16 vCPUs (AMD EPYC), summing to 69 min.", "Together these used 20 vCPU-hours.", "Its runs, timed or not, include those on its reference."]}}